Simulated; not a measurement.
{"formula": "AgZn2GaSe4", "space_group": "I-42m", "property": "point defect", "of": {"defect": "Al on Zn's site"}, "method": {"name": "r²SCAN supercell at one k-point, searched from several starting structures in PBEsol, corrected for its size, and set against HSE06's band edges", "program": "VASP 6.6.1, with our DFT code for the band edges and the permittivity, and pydefect 0.10.1 for the correction", "known_error": "Twenty donors' levels were 0.15 eV from measured ones on average, but the seven deeper than 0.1 eV were 0.4 off and the worst 1.4; formation energies were 0.5 eV off for Schottky and Frenkel pairs, nearly all in halides, and a like calculation of neutral oxygen vacancies was 0.8 eV off."}, "notes": ["Charges from +1 to −1 were calculated, in a supercell of 48 atoms whose images lie 10.8 Å apart. There, at one mean-value k-point, away from Γ, VASP relaxed ten defect structures with PBEsol, and then, with r²SCAN, the best at each charge that the defect held. A relaxation stops, often at its first step in the second functional, once it is predicted to gain under 4 meV more in the first or 8 meV in the second, and that gain is counted. One that runs out of steps may have up to 50 meV left. The size correction (after Kumagai and Oba) uses a static permittivity of 10.0 to 10.1 by axis.", "Only the nearest neighbours are listed, so longer bonds may be left out.", "The remaining notes are on the crystal's structure and ground state.", "r²SCAN puts Cu's and Ag's filled d levels too high, so such a compound's gap is typically 0.6 to 1.1 eV too narrow, and can close."], "caution": "Some of these results are doubtful; see the notes after them.", "structure": {"cell": {"a": 5.823, "c": 11.212}, "sites": [["Ag", "2a", 0, 0, 0], ["Zn", "4d", 0, 0.5, 0.25], ["Ga", "2b", 0, 0, 0.5], ["Se", "8i", 0.2346, 0.2346, 0.3707]], "relaxed_in": "r²SCAN", "starting_structure": "a calculated one from the Materials Project"}, "values": {"host_band_gap_eV": 1.84, "stable_charges": [1, 0], "transition_levels": [{"charges": "+1/0", "above_valence_band_eV": 1.82, "below_conduction_band_eV": 0.02, "kind": "shallow donor"}], "formation_energy_with_fermi_level_at_valence_band_top_eV": {"+1": -0.72, "0": 1.09}, "formation_energy_with_fermi_level_in_mid_gap_eV": 0.19, "growth_for_these_energies": {"favours_the_defect": "most", "chemical_potentials_from_elements_at_0_K_eV": {"Al": -1.69, "Zn": -1.07}, "in_equilibrium_with": ["the phases into which the crystal would decompose, in its place", "elemental Ag", "solid ZnSe from the Materials Project", "solid AgGaSe₂ from the Materials Project", "solid ZnGa₂Se₄ from the Materials Project", "solid Ag₃Ga₂AlSe₆ (structure by analogy)"]}}, "ground_state": {"method": "r²SCAN", "program": "our DFT code", "energy_above_hull_meV_per_atom": 9, "magnetic_order": "none"}, "notes_on_the_results": {"notes": ["Aligned by the mean electrostatic potential, HSE06's valence-band top lies 0.36 eV below r²SCAN's, and its conduction-band bottom 0.22 eV above r²SCAN's, whose gap is 1.25 eV with the supercell's settings. Unless it is said below, a deep level stays put while those edges move, so its depth changes by that edge's shift.", "The level (+1/0) is shallow: no deeper state of its electron was found by a search that began in PBEsol, and a hydrogen-like model with a calculated band mass of 0.13 free-electron masses binds it by roughly 0.017 eV.", "At a charge of +1, it has 4 Se at 2.42 Å, where Zn had 4 Se at 2.47 Å.", "These energies put the crystal 9 meV per atom above its competing phases of other formulas, which is within the functional's error, so it is taken as level with them, which narrows the chemical potentials' range or fixes them.", "At a charge of −1 the extra electrons spread widely from each of the search's usual starting structures that settled in PBEsol, whose conduction band lies too low. So three distorted starting structures were relaxed again at a k-point where that band lies 0.55 eV higher. The lowest structure that kept those electrons localised was relaxed in r²SCAN at the usual k-point, and kept them there too.", "With the Fermi level at the valence-band top, the formation energy is 3.86 eV at a charge of −1. By these runs that charge is never stable, and in a larger cell the defect may not keep it.", "With the Fermi level less than 0.72 eV above the valence-band top its energy is below zero, so it would form until it had pushed the Fermi level back.", "The remaining notes are on the crystal's structure and ground state.", "Learned potentials relaxed some other structures of this formula and put them higher, and DFT didn't calculate them, so one may still be lower."]}, "run_times": {"this_property": ["Our DFT code, r²SCAN single point (8 atoms, 75 k-points): 5 s on 4 vCPUs (Intel Xeon 6975P-C).", "Our DFT code, HSE06 single point (8 atoms, 75 k-points): 35 s on 16 vCPUs (AMD EPYC).", "Our DFT code, r²SCAN single point with band energies (8 atoms, 5×5×5 k-mesh, bands at 4 k-points): 9 s on 4 vCPUs (AMD EPYC).", "Our DFT code, r²SCAN DFPT Γ-point phonons, permittivity and Born charges with their ground state (8 atoms, 147 k-points, 8×8×8 k-mesh for the density and further k-points of its own for the field's response): 74 s on 16 vCPUs (AMD EPYC).", "pydefect, finite-size charge corrections, 11 runs: 2 s each on 4 vCPUs, summing to 22 s.", "Its runs, timed or not, include those on the perfect crystal, and any on an element, but not those behind its hull of competing phases."]}}